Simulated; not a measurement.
{"defect": "a vacancy of Ti", "place": "in the electrode's outer plane at interface 1", "stack": "amorphous ZrO₂ between TiN(001) electrodes with 5.2 more O per nm²", "series": ["The electrode's outermost Ti site at interface 1, in a stack of amorphous ZrO₂ between TiN(001) electrodes with 5.2 more O per nm², by what takes it", "A vacancy of Ti, in a stack of amorphous ZrO₂ between TiN(001) electrodes with 5.2 more O per nm², by its depth"], "model": "The clean cell has 298 atoms and an area of 116 Å², with sides of 10.8 and 10.8 Å. It repeats the electrode and the oxide with no vacuum, so it's a shorted capacitor with two interfaces, whose outer planes of metal are 19.7 Å apart. The electrode is 5 atomic planes of rock-salt TiN(001). It has r²SCAN's lattice. The oxide has 6 O atoms beyond its formula for each interface. So thin a glass lies partly in layers along the electrodes. The learned potential PET-MAD melted the oxide and cooled it over 19 ps to its bulk's density, with springs that kept the electrode whole and the layers from mixing. r²SCAN took the lowest of 3 such stacks, tried 28 local disturbances on it (none of the last round lowered it by over 0.06 eV), and relaxed its atoms and period. It is one model, and a real interface has many structures. A barrier comes from a straight line through the oxide's inner potentials, extended towards the metal, though in a glass they can bend. ", "method": "Plane-wave PAW DFT, with waves that fade out about a cutoff of 510 eV and end at 561, a shifted 2×2×1 k-mesh and 0.2 eV of Gaussian smearing, extrapolated to none. The meta-GGA r²SCAN relaxed all the atoms. The screened hybrid HSE06, the meta-GGA LAK and the GGA PBEsol are single points on its structures. Each functional's last run had a search for lower electronic states, and a free spin unless a note says otherwise. A hybrid gives the oxide the widest gap of these, and is the least suited to the metal. The learned potential PET-MAD relaxed 27 starts at this site. r²SCAN relaxed 3 of the resulting forms. Before r²SCAN's lowest form was chosen, another learned potential relaxed 64 distortions of the best so far, which gave no new form to try. The lattice is the clean stack's. Every formation energy includes r²SCAN's step to a 4×4×1 mesh, which is −0.09 eV. The oxide's band edges are its bulk's in the same functional, lined up by the potential at its inner atoms. A glass's lie in the tails of its bands. The cell is neutral, so any charge on the defect comes from the electrodes, whose Fermi level sets it. Every value is for this cell's 8.6 × 10¹³ defects per cm², with no correction to a lone defect. Inside the oxide that density favours smaller charges, lowers a positive defect's levels and raises a negative one's. No value has vibrations or temperature.", "known_errors": "Against 10 measured barriers for electrons, in stacks with stoichiometric interfaces, HSE06 was 1.34 eV off on average (42% of their size), mostly too low. That failed our check, as it did no better between like cases than predicting no change. Against 8 measured barriers for electrons, in stacks with oxidised interfaces, HSE06 was 0.80 eV off on average (25% of their size), mostly too low. That failed our check, as it did no better between like cases than predicting no change. A defect's shift of the barrier had the measured sign in 9 of 9 cases in HSE06, as a median over sites, though 7 of those medians were under 0.1 eV. No formation energy or size of a shift was checked. Where this model's barriers differ from a real gate's, a defect inside the oxide can take another charge there, and its energy differs by about its charge times that. In r²SCAN, doubling the cell's area (at one k-point) lowered the formation energies of charged defects inside the oxide by 0.07 to 0.21 eV in HfO₂ (four cases, averaging 3.5% of their mean size) and by 0.4 to 0.5 eV in SiO₂ (three, 23%). It moved two in amorphous Al₂O₃ by −0.1 and +0.7 eV, the second of which had rebuilt the small cell's glass, and two at an interface by up to 0.06 eV. A harder search, from other random starts, agreed within 0.02 eV in 22 of 23 sampled cases, and lowered one O vacancy in a glass by 1.4 eV (23%). Both used only PET-MAD. Further starts from another learned potential lowered 5 of 50 cases by over 0.1 eV, by a median of 0.4 eV (19%) and up to 4.8, and the method says whether this case had those. No search annealed, so a lower form can still be missed, above all in a glass.", "notes": ["In r²SCAN Ti109 has left its site, in the electrode's outer plane at interface 1, for a place 1.9 Å away and 0.7 Å from the electrode's outer plane at interface 1. So the values are of the defect together with that rearrangement.", "In r²SCAN the bonding also changed over 5 Å from the defect (Zr140–O268), which is particular to this model, and the bands' shifts include that dipole.", "The barrier's shift is this form's, and not the defect's in general. In r²SCAN another form, in which no atom has left its site, is 1.17 eV higher, and at this cell's density shifts it by +0.19 eV instead of +0.02."], "conventions": "A formation energy exchanges atoms with hcp Ti. A solid element has its r²SCAN structure and no spin, and a hybrid's energy for a metal is a doubtful zero. Edges and peaks count from the Fermi level, and the near atoms' places from the defect, with z rising through the oxide from interface 1 to 2. The barrier runs from the Fermi level to the oxide's conduction edge. The bands' shift fades towards a far electrode because the two are shorted. The barrier's shift follows that of the bands back to the nearer interface, and a positive one raises the electrode's effective work function.", "the_site_in_the_clean_stack_in_r²SCAN": [{"atom": "Ti126", "bonds_angstrom": ["O 1.84", "N 2.09", "N 2.12", "N 2.16", "N 2.16", "N 2.26"], "bader_charge": 2.07}], "formation_energy_eV": {"HSE06": 4.35, "LAK": 3.9, "r²SCAN": 4.59, "PBEsol": 5.16}, "electron_barrier_of_the_clean_interface_eV": {"HSE06": 2.13, "LAK": 1.77, "r²SCAN": 1.78, "PBEsol": 1.55}, "shift_of_that_barrier_eV": {"HSE06": 0.0, "LAK": 0.01, "r²SCAN": 0.02, "PBEsol": 0.02}, "agreement_of_the_functionals": {"formation_energy": "the same sign in all, with a spread of 1.26 eV, or 28% of its mean size", "shift_of_the_barrier": "within 0.02 eV of zero in all, with a spread of 0.02 eV"}, "relaxed_structure": {"r²SCAN": {"bonds_angstrom": {"O291": {"Ti109": 1.83, "Zr258": 2.17, "Zr148": 2.21}, "N115": {"Ti109": 1.97, "Ti97": 2.0, "Ti130": 2.06, "Ti119": 2.07}, "N106": {"Ti109": 1.9, "Ti86": 1.98, "Ti117": 2.02, "Ti116": 2.04}, "N114": {"Ti96": 1.98, "Ti118": 2.02, "Ti119": 2.03, "Ti125": 2.1}, "N122": {"Ti116": 2.04, "Ti129": 2.06, "Ti102": 2.11, "Ti125": 2.11, "Zr258": 2.74}, "N92": {"Ti86": 2.08, "Ti96": 2.08, "Ti102": 2.08, "Ti97": 2.09, "Ti74": 2.11}}, "distances_across_the_vacancy_angstrom": {"O291–N122": {"now": 2.99, "clean": 2.8}, "N106–N92": {"now": 2.99, "clean": 2.89}, "O291–N114": {"now": 3.07, "clean": 2.93}, "N114–N92": {"now": 3.06, "clean": 2.94}, "N115–N92": {"now": 3.05, "clean": 2.95}, "N106–N122": {"now": 2.99, "clean": 2.96}}, "new_bonds_between_host_atoms_angstrom": {"Ti109–O291": 1.83, "Zr140–O268": 2.6}, "broken_bonds_angstrom": {"N79–Ti109": 3.52, "N105–Ti109": 3.95, "N107–Ti109": 3.76, "Ti109–O209": 3.72}, "largest_move_of_a_host_atom_angstrom": {"within 5 Å": 1.95, "beyond": 0.46}, "near_atoms_angstrom": {"Ti109": [-1.01, 0.54, 0.64], "O291": [0.14, -0.11, 1.92], "N115": [-0.33, 2.15, -0.25], "N106": [-2.1, -0.67, -0.34], "N122": [0.44, -2.22, -0.17], "N114": [2.22, 0.43, -0.28], "N92": [0.01, -0.03, -2.35], "Ti119": [1.72, 2.39, -0.04], "Ti125": [2.46, -1.63, -0.03], "Ti116": [-1.55, -2.58, 0.08], "Ti97": [-0.46, 2.0, -2.24], "O166": [-2.19, 0.85, 1.94], "Ti96": [2.04, 0.4, -2.26], "Ti86": [-2.02, -0.43, -2.3], "Ti102": [0.42, -2.07, -2.28], "Zr258": [0.52, -2.15, 2.56], "O202": [2.43, -1.72, 1.84], "Zr148": [-0.99, 0.67, 3.65], "Ti117": [-4.1, -0.92, -0.08], "Ti130": [-0.96, 4.1, -0.08], "Ti118": [4.18, 0.76, 0.06], "Ti129": [0.95, -4.21, -0.07], "Ti74": [0.01, -0.02, -4.46]}}}, "other_minima_without_the_electronic_search": {"r²SCAN": [{"eV_higher": 0.12}, {"eV_higher": 1.17}]}, "electrons": {"HSE06": {"oxide_edges_nearest_the_defect_in_the_clean_stack_eV": {"valence": -2.93, "conduction": 2.13}, "bader_charges": {"O291": -1.27, "N115": -1.66, "N106": -1.61, "N114": -1.61, "N122": -1.68, "N92": -1.76}, "their_changes_from_the_clean_stack": {"O291": -0.01, "N115": 0.06, "N106": 0.05, "N114": 0.11, "N122": 0.1, "N92": 0.08}, "spin_on_the_near_atoms_muB": 0.26, "shift_of_the_oxide's_bands_eV_by_distance_from_that_interface": {"4 Å": 0.0, "7 Å": 0.03, "10 Å": 0.05, "13 Å": 0.06, "15 Å": 0.07}}, "LAK": {"oxide_edges_nearest_the_defect_in_the_clean_stack_eV": {"valence": -2.32, "conduction": 1.77}, "bader_charges": {"O291": -1.27, "N115": -1.66, "N106": -1.61, "N114": -1.62, "N122": -1.69, "N92": -1.78}, "their_changes_from_the_clean_stack": {"O291": -0.01, "N115": 0.07, "N106": 0.05, "N114": 0.12, "N122": 0.1, "N92": 0.09}, "spin_on_the_near_atoms_muB": 0.0, "shift_of_the_oxide's_bands_eV_by_distance_from_that_interface": {"4 Å": 0.01, "7 Å": 0.03, "10 Å": 0.05, "13 Å": 0.05, "15 Å": 0.06}}, "r²SCAN": {"oxide_edges_nearest_the_defect_in_the_clean_stack_eV": {"valence": -2.21, "conduction": 1.78}, "bader_charges": {"O291": -1.25, "N115": -1.61, "N106": -1.57, "N114": -1.56, "N122": -1.63, "N92": -1.72}, "their_changes_from_the_clean_stack": {"O291": -0.01, "N115": 0.07, "N106": 0.05, "N114": 0.11, "N122": 0.1, "N92": 0.09}, "spin_on_the_near_atoms_muB": 0.0, "shift_of_the_oxide's_bands_eV_by_distance_from_that_interface": {"4 Å": 0.02, "7 Å": 0.03, "10 Å": 0.05, "13 Å": 0.06, "15 Å": 0.06}}, "PBEsol": {"oxide_edges_nearest_the_defect_in_the_clean_stack_eV": {"valence": -1.93, "conduction": 1.55}, "bader_charges": {"O291": -1.19, "N115": -1.53, "N106": -1.49, "N114": -1.48, "N122": -1.54, "N92": -1.62}, "their_changes_from_the_clean_stack": {"O291": -0.01, "N115": 0.06, "N106": 0.04, "N114": 0.11, "N122": 0.1, "N92": 0.08}, "spin_on_the_near_atoms_muB": 0.0, "shift_of_the_oxide's_bands_eV_by_distance_from_that_interface": {"4 Å": 0.02, "7 Å": 0.03, "10 Å": 0.05, "13 Å": 0.05, "15 Å": 0.06}}}, "run_times": ["search of the defect's forms with the learned potential PET-MAD (297 atoms): 334 s on 16 vCPUs (AMD EPYC).", "relaxation with r²SCAN, 5 runs (297 to 298 atoms): 122 to 947 s each on 16 vCPUs (AMD EPYC, AMD EPYC 9755, Intel Xeon 6975P-C).", "single point with r²SCAN, 4 runs (297 to 298 atoms): 236 to 1,559 s each on 32 vCPUs (AMD EPYC, AMD EPYC 9755, Intel Xeon).", "relaxations with a learned potential, and not DFT (297 atoms): 10 s on one shared H100.", "single point with HSE06 (298 atoms): 178 s on one H200.", "run in the DFT code that needed a larger machine (297 atoms): 2,980 s on 60 vCPUs (Intel Xeon).", "single point with HSE06 (297 atoms): 286 s on one H100.", "single point with LAK, 2 runs (297 to 298 atoms): 547 to 1,747 s each on 32 vCPUs (AMD EPYC, AMD EPYC 9755).", "single point with PBEsol, 2 runs (297 to 298 atoms): 448 to 1,068 s each on 32 vCPUs (AMD EPYC, AMD EPYC 9755)."]}